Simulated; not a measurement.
{"formula": "Ba5In5Sn", "space_group": "P-6m2", "property": "orbital make-up of the electronic states", "method": {"name": "r²SCAN, with Löwdin's projections of the states", "program": "our DFT code", "known_error": "In our tests on 61 crystals, our DFT code and VASP agreed within 0.05 eV on a centre and 1 point on a share nine times in ten, but another choice of orbitals often changes a share by 10 to 60% of itself, and typically moves a centre by 0.1 eV, or by 0.3 for an early metal's d and 0.7 for a metal's p."}, "notes": ["Our DFT code projects the states on free atoms' orbitals, made orthogonal by Löwdin's method, and our own script averages over energy, so counts and shares are approximate.", "A shell's centre is the mean energy of the middle 80% of its filled states, over all its element's atoms, and its marks are the means around their 10% and 90% points. Its count includes its share of the bonds, so a formally empty shell has one too.", "Energies are from the Fermi level, and states are counted down to −17 eV. A shell may have gaps between its marks, so its centre is a mean and needn't be a level. Weight in a distant band can pull a mark far out, and the centre too.", "Densities of states are of both spins, and are converged to about 5%, except beside narrow peaks and in dips. Those at the Fermi level are averaged over about 0.1 eV, so beside a steep edge they take in its tail.", "The rest of the states lies in shells that aren't named, such as most elements' outer s, or in no orbital, as between the atoms. Most metals' empty p shells aren't projected on, so their neighbours' counts and shares take in part of that weight.", "The empty d shell of Ba is projected on for the shares, and not for the counts.", "The d shell of Ba is wide enough to take in part of the neighbours' states, so its weight at the Fermi level can be too high.", "These states are calculated without spin–orbit coupling, which would split Ba 5p, In 5p and Sn 5p."], "values": {"filled_shells": {"Ba 5p": {"electrons_per_atom": 6.0, "centre_eV": -14.25, "lower_mark_eV": -14.8, "upper_mark_eV": -13.9}, "In 5s": {"electrons_per_atom": 1.3, "centre_eV": -5.21, "lower_mark_eV": -8.0, "upper_mark_eV": -2.4}, "In 5p": {"electrons_per_atom": 2.6, "centre_eV": -2.14, "lower_mark_eV": -7.4, "upper_mark_eV": -0.4}, "Sn 5s": {"electrons_per_atom": 1.7, "centre_eV": -6.21, "lower_mark_eV": -6.4, "upper_mark_eV": -5.9}, "Sn 5p": {"electrons_per_atom": 4.1, "centre_eV": -0.82, "lower_mark_eV": -1.5, "upper_mark_eV": -0.3}}, "states_at_the_fermi_level_per_eV_per_atom": 0.33, "mean_states_per_eV_per_atom_in_ranges_from_the_fermi_level": {"−1.5 to 0 eV": 0.81, "−0.3 to 0 eV": 0.53, "0 to 0.3 eV": 0.27, "0 to 1.5 eV": 0.56}, "shares_at_the_fermi_level_percent": {"In 5p": 40, "Ba 5d": 39, "Sn 5p": 12, "In 5s": 3, "the rest": 6}, "states_at_the_fermi_level_per_eV_per_atom_of_its_element": {"Ba 5d": 0.29, "In 5s": 0.021, "In 5p": 0.29, "Sn 5s": 0.004, "Sn 5p": 0.44}}, "structure": {"cell": {"a": 6.328, "c": 11.552}, "sites": [["Ba", "1a", 0, 0, 0], ["Ba", "2h", "1/3", "2/3", 0.3231], ["Ba", "2i", "2/3", "1/3", 0.1982], ["In", "2g", 0, 0, 0.3026], ["In", "3k", 0.8245, 0.1755, 0.5], ["Sn", "1c", "1/3", "2/3", 0]], "relaxed_in": "r²SCAN", "starting_structure": "a calculated one from the Alexandria database"}, "ground_state": {"method": "r²SCAN", "program": "our DFT code", "energy_above_hull_meV_per_atom": 38, "magnetic_order": "none"}, "notes_on_the_results": {"notes": ["Within 1.5 eV of the Fermi level the density of states, per eV and atom and averaged over about 0.1 eV, is highest (1.01) at −0.85 eV. It stays above half of that from −1.48 to −0.12 eV. Within 1.5 eV of the Fermi level it is lowest (0.20) at +0.35 eV."]}, "run_times": {"this_property": ["Our DFT code, r²SCAN single point with density of states, 2 runs (11 atoms, 147 k-points, 864-point k-mesh for the density of states): 38 to 41 s each on 16 vCPUs (AMD EPYC).", "Of these, the runs added for the analysis of the shells (methods run: r²SCAN) used 11 vCPU-minutes.", "Of these, the runs added for the analysis of the Fermi level (methods run: r²SCAN) used 10 vCPU-minutes.", "A calculation may also rest on runs that weren't added for it."]}}